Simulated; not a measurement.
{"guest": "C", "face": "W(110)", "about": "C in place of W, from the face inwards. That bears on whether it gathers at the face of a growing film of W, or is buried in it.", "method": "Plane-wave PAW DFT in VASP 6.6.1, with its usual datasets at 450 eV. rev-vdW-DF2 made the structures, from the proposals of the learned potential PET-MAD. RPBE, BEEF-vdW and r²SCAN+rVV10 are single points on those, with all lengths scaled to each one's own lattice. The face is an ideal one, in a small cell with no other defect, and energies are electronic unless they say otherwise. The slab is W48, 11.1 Å thick with its lowest 16 atoms held, in a cell of 0.57 nm² by 24.7 Å. Its k-mesh is 3×3 for structures and 5×5 for energies, which are extrapolated from a Gaussian smearing of 0.2 eV, and have a dipole correction. The slab's runs have no spin, and each state was tested for a magnet from one start in rev-vdW-DF2. Against rev-vdW-DF2's, lengths are +0.8% in RPBE, +0.5% in BEEF-vdW, -0.1% in r²SCAN+rVV10. The guest is counted from CH4 less 2 H2, in the gas, and the atom that it replaces from solid W.", "search": "One W atom was replaced in each of 3 of its planes. At each site, PET-MAD relaxed 32 starts up to 1.5 Å off the site, and DFT the lowest one or two that stayed within 2.4 Å of it and left the other atoms on theirs. Any structure in which whole planes of the film had slid was set aside, even if lower, since these values are for the unfaulted film. The guest may be lower between the atoms, on top of the face, or where a neighbour has filled the site, none of which is sought here, and nor is any barrier.", "known_errors": ["Our check against measurements, mostly quoted ones, had only lone atoms in pure metals, with no halogen and only two on a lattice site. It added the interstitials' zero-point energies. For the deepest H's energy against the enthalpy of solution in the bulk, in 14 cases (H), rev-vdW-DF2 was off by a mean 0.11 eV (24% of their mean size), and by 21% in the changes between them, which met our mark. The first figure is 42% in RPBE, 52% in BEEF-vdW and 23% in r²SCAN+rVV10. For the face's state against the deepest, beside the enthalpy of segregation, in 15 cases (C, S, Si and H), rev-vdW-DF2 was off by a mean 0.29 eV (23% of their mean size), and by 56% in the changes between them, which missed our mark. The first figure is 25% in RPBE, 25% in BEEF-vdW and 30% in r²SCAN+rVV10. Those on a lattice site were off by 0.70 eV (50%) and 0.75 eV (79%), against measurements that we had marked beforehand as weak.", "In random samples, the differences between a case's states and tops moved by a mean 0.01 eV (1% of their mean size) and at most 0.10 eV, in 174 cases, with two more k-points each way in rev-vdW-DF2. Lone atoms' formation energies then moved by a mean 0.01 eV (1% of their mean size) and at most 0.14 eV, in 171 cases. The Bader charges' grid wasn't tested.", "Our DFT code, a second code with its own datasets, differed on the energies between states and tops by a mean 0.02 eV (1% of their mean size) and at most 0.14 eV, in 122 cases, and in r²SCAN+rVV10 by a mean 0.02 eV (1% of their mean size) and at most 0.15 eV, in 122 cases. It didn't repeat the formation energies.", "On lattice sites, a larger slab moved those differences in rev-vdW-DF2 by a mean 0.11 eV (13% of their mean size) and at most 0.53 eV, in 18 cases, and the formation energies by a mean 0.09 eV (5% of their mean size) and at most 0.59 eV, in 20 cases.", "Between the atoms, a larger slab moved those differences in rev-vdW-DF2 by a mean 0.08 eV (4% of their mean size) and at most 0.37 eV, in 9 cases, and the formation energies by a mean 0.05 eV (4% of their mean size) and at most 0.20 eV, in 9 cases.", "With three times the starts, on the same potential, 1 of 119 states and 1 of 15 tops were new or over 0.05 eV lower."], "sites": [{"site_under_the_outermost_atoms_Å": 0.0, "the_guest_lies": "beside or over the vacancy, rather than in it", "formation_energy_eV": {"rev-vdW-DF2": 2.51, "RPBE": 2.81, "BEEF-vdW": 2.56, "r²SCAN+rVV10": 2.81, "range": "0.30 eV, 11% of their mean size", "signs": "agree"}, "energy_over_that_at_4.4_Å_eV": {"rev-vdW-DF2": -1.63, "RPBE": -1.68, "BEEF-vdW": -1.84, "r²SCAN+rVV10": -1.91, "range": "0.28 eV, 16% of their mean size", "signs": "agree"}, "in_rev-vdW-DF2": {"move_off_the_site_Å": 1.33, "height_over_the_clean_face's_outermost_atoms_Å": 0.25, "nearest_neighbours_Å": {"W": [2.11, 2.12, 2.12, 2.42]}, "bader_charge_e": -1.22, "largest_move_of_a_film_atom_Å": 0.23, "it_and_its_neighbours_Å": "C 0.00 0.00 0.25; W 1.71 -1.21 0.00; W 1.39 1.56 -0.05; W -1.01 -1.83 -0.05; W 0.21 -0.15 -2.15"}}, {"site_under_the_outermost_atoms_Å": 2.2, "the_guest_lies": "beside or over the vacancy, rather than in it", "formation_energy_eV": {"rev-vdW-DF2": 3.79, "RPBE": 4.13, "BEEF-vdW": 4.03, "r²SCAN+rVV10": 4.29, "range": "0.50 eV, 12% of their mean size", "signs": "agree"}, "energy_over_that_at_4.4_Å_eV": {"rev-vdW-DF2": -0.35, "RPBE": -0.36, "BEEF-vdW": -0.37, "r²SCAN+rVV10": -0.43, "range": "0.08 eV, 21% of their mean size", "signs": "agree"}, "in_rev-vdW-DF2": {"move_off_the_site_Å": 1.41, "height_over_the_clean_face's_outermost_atoms_Å": -1.21, "nearest_neighbours_Å": {"W": [2.08, 2.08, 2.12, 2.13, 2.13]}, "bader_charge_e": -1.31, "largest_move_of_a_film_atom_Å": 0.42, "it_and_its_neighbours_Å": "C 0.00 0.00 -1.21; W 1.80 -0.07 -0.18; W -0.67 1.68 -0.18; W -0.86 -1.22 0.30; W 0.57 -1.82 -2.16; W -1.91 -0.07 -2.16"}}, {"site_under_the_outermost_atoms_Å": 4.4, "the_guest_lies": "beside or over the vacancy, rather than in it", "formation_energy_eV": {"rev-vdW-DF2": 4.14, "RPBE": 4.49, "BEEF-vdW": 4.4, "r²SCAN+rVV10": 4.72, "range": "0.58 eV, 13% of their mean size", "signs": "agree"}, "in_rev-vdW-DF2": {"move_off_the_site_Å": 1.29, "height_over_the_clean_face's_outermost_atoms_Å": -4.45, "nearest_neighbours_Å": {"W": [2.13, 2.13, 2.14, 2.15, 2.16]}, "bader_charge_e": -1.3, "largest_move_of_a_film_atom_Å": 0.26, "it_and_its_neighbours_Å": "C 0.00 0.00 -4.45; W 1.01 1.88 -4.44; W -1.43 -1.58 -4.44; W -0.23 0.16 -6.57; W -1.76 1.24 -4.46; W -0.22 0.16 -2.30"}}], "run_times": ["rev-vdW-DF2 single points on a crystal at several volumes in VASP (1 atoms): 403 s on 16 vCPUs (AMD EPYC).", "RPBE single points on a crystal at several volumes in VASP (1 atoms): 21 s on 16 vCPUs (AMD EPYC).", "BEEF-vdW single points on a crystal at several volumes in VASP (1 atoms): 228 s on 16 vCPUs (Intel Xeon).", "r²SCAN+rVV10 single points on a crystal at several volumes in VASP (1 atoms): 94 s on 16 vCPUs (AMD EPYC).", "a search with the learned potential PET-MAD, 4 runs (48 atoms): 37 to 53 s each on 16 vCPUs (AMD EPYC).", "rev-vdW-DF2 relaxation of a slab in VASP, with the learned potential PET-MAD choosing the steps, 8 runs (48 atoms): 717 to 1,085 s each on 16 vCPUs (AMD EPYC, Intel Xeon).", "rev-vdW-DF2 single point on a slab in VASP, with Bader's charges by critic2, 7 runs (48 atoms): 517 to 1,232 s each on 16 vCPUs (AMD EPYC, Intel Xeon).", "RPBE, BEEF-vdW and r²SCAN+rVV10 single points on a slab in VASP, 4 runs (48 atoms): 2,260 to 5,532 s each on 16 vCPUs (AMD EPYC).", "rev-vdW-DF2 test for spin in VASP, 4 runs (48 atoms): 1,117 to 1,574 s each on 16 vCPUs (AMD EPYC).", "rev-vdW-DF2 relaxation of a molecule, and its single points in four functionals, in VASP, 2 runs (2 to 5 atoms): 132 to 153 s each on 16 vCPUs (AMD EPYC)."]}